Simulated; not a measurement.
{"what": "the O 1s and Si 2p XPS lines at a defect", "defect": "interstitial O", "place": "0.7 Å into the Si from interface 1, Si(110) under SiO₂", "stack": "SiO₂ on Si(110)", "series": ["XPS lines: interstitial O in a stack of SiO₂ on Si(110), by its depth at interface 1, Si(110) under SiO₂"], "model": "The clean cell has 231 atoms and is 10.9 × 11.5 Å in the plane. It repeats 19 Å of Si and 12 Å of amorphous SiO₂, with no vacuum. In the plane the Si has r²SCAN's lattice constant (a = 5.444 Å). The film is one small, fully bonded network of about 2.3 g/cm³, which stands in for the glass. The channel's atoms with one, two and three bonds to O number 10, 1 and 0 at interface 1, and 10, 0 and 0 at interface 2. The cell is one of 48 networks that were annealed by switching bonds under a model of springs, with six H atoms on chosen sorts of site. The learned potential PET-MAD relaxed the lowest, and r²SCAN chose among eight for a low energy, a clean gap, a small field in the channel and a usual density. The cell was aged until 47 anneals and pushes with PET-MAD proposed nothing that r²SCAN put 0.01 eV lower. r²SCAN then relaxed its atoms and its period. A real interface has many local structures, and this is only one.", "method": "XPS binding energies by ΔSCF in VASP 6.6.1, with plane waves to 420 eV and PAW potentials, in the screened hybrid HSE06, the meta-GGA r²SCAN and the GGA PBEsol, each self-consistent. A binding energy is the total energy with one core electron taken from one atom, less the ground state's, with the atoms held. The valence electrons relax about the hole. The hole is spherical and has no spin, and the other core electrons are frozen, so there are no multiplets, spin–orbit splittings, satellites or widths. The structures were relaxed beforehand in our DFT code's HSE06. The runs have the one k-point (¼, ¼, ¼). The electron leaves the cell, and the hole's periodic images are removed by this study's own solution of Komsa and Pasquarello's model, with the layers' calculated optical permittivities. That leaves a lone hole at its nearest interface, with the thick layer on each side going on for ever, and with any layer of under 8.5 Å between them as it is. No layer has free carriers. The defect has the lowest form that a search found near its site, from starts that were built by rule or proposed by learned potentials. It's named as it was built, and its bonds show what it became. Only a few of the added and near atoms have a hole. Most near ones were picked for a bond to an added atom or for the largest change of their potential in our DFT code, so they aren't typical. Each charge has the spin that a search for lower electronic states found in our DFT code, and keeps it with the hole. Of the charges that stayed at the defect, those given are up to three that HSE06 has lowest as the Fermi level crosses the gap of Si, with the one at its top, and the neutral one of a bare O vacancy. None under −4 was tried, and those over +4 only for some impurities and added protons. The defect's own images are removed by that model too, with static permittivities, and its cell is lined up with the clean stack at the far atoms. The PAW files are H, O and Si_GW. VASP's warning from BRMIX comes once, as a charged cell's run starts from neutral atoms' densities, and is harmless there. Where mixing didn't settle, a run went on by direct minimisation, and any error from FEXCP is that first try's.", "known_errors": "Against measurements, this study's HSE06 values (r²SCAN's at metals) were off on average by 0.32 eV (28.4%) in 55 shifts of atoms at interfaces or defects (with the right sign in 50 of the 51 of 0.3 eV or more), 0.33 eV (12.1%) in 16 shifts between layers (with the right sign in 16 of the 16 of 0.3 eV or more) and 0.42 eV (42% of a typical shift of 1 eV) in 38 lines counted from another element's or from a metal's Fermi level. Our marks are 25% with nine right signs in ten for each of the first two groups, and 0.5 eV for the third. By those, the first misses. Without GeO₂'s values, whose miss led us to change Ge's PAW file, the first group was 0.29 eV (26.6%) off, and the first misses. 49 more measured values have no calculated one. A measured peak's assignment to a bonding is itself often inferred, and some were measured on another shell, as Ga's and Ge's 3d. Of the shifts in the first two groups, O's 12 were 0.50 eV (32.1%) off; Si's 36 were 0.20 eV (10.8%) off. As a test of the frozen core, HSE06's shifts between gas molecules were set against all-electron ΔSCF in PySCF: O 1s was, on average over 15 shifts, 0.02 eV (1%) off; Si 2p was, on average over 5 shifts, 0.26 eV (12%) too large. In r²SCAN, a cell of twice the area moved six shifts in three clean stacks by up to 0.04 eV (4% of a shift of 1 eV), and a 4 × 4 mesh of k-points by up to 0.01. A shift between two layers includes this model's interface dipole. Its error can only be judged from the band offsets, which have the functional's own error too. In our DFT code's HSE06 its barrier for holes from Si into amorphous SiO₂, as a mean over its interfaces, is 0.91 eV (20%) under the median of 4 laboratories' measurements. Over this study's defects the size checks average 0.02, 0.03 and 0.07 eV at charges 0, ±1 and ±2 (about 9, 3 and 6% of the initial-state changes), though far-reaching forms have none. At ±3 and ±4, where few have one, the correction for the defect's images averages 0.4 eV (25%). No higher charge has one, so those are the least sure. ", "conventions": "A shift is positive where the binding energy is higher, and counts from a layer's mean line in the clean stack: O 1s from that of the amorphous SiO₂ and Si 2p from that of the Si. A mean line is that of the layer's regular inner atoms, with their mean initial state and the mean screening of up to three of them. A shift's initial-state part is that of the core's Kohn–Sham level in the ground state, and its final-state part is the rest, which comes from how the hole is screened. Each binding energy is calculated as a difference from the same line in a gas, and put on an absolute scale by the measured O 1s at 539.9 eV in H₂O (as given in Huang, J. Chem. Theory Comput., 20, 7990, 2024) and Si 2p at 107.3 eV in SiH₄ (as given in Ozaki, arXiv:1607.05544, 2016). A shift uses no measured value. The valence edge of Si is its bulk's, at the layer's middle in the clean stack, in each functional's own bands, and a crystal's includes spin–orbit coupling. Its distance from this cell's last filled level is our DFT code's, with r²SCAN's for PBEsol. A measurement from the Fermi level is higher by that level's height over the edge. An IAO charge is an atom's charge in our DFT code's intrinsic atomic orbitals, in HSE06, without the hole. Atoms keep their numbers in the clean stack. A depth counts from the plane that divides two layers, which an interface's own atoms can lie on either side of. Both interfaces are Si(110) under SiO₂. Added atoms follow the last. A change is an atom's binding energy with the defect, less its own in the clean stack. Places in Å count from the defect's centre, with z across the layers. A size check is what a cell of twice the area, relaxed again, would add to a line's initial-state part, going by the potential at that atom in our DFT code's HSE06. The values don't include it.", "mean_lines_of_the_clean_stack": [{"line": "Si 2p", "layer": "Si", "inner_atoms": 72, "of_which_a_hole_counts_in_the_mean": 1, "shift_eV": "the zero", "Si 2p binding energy from the valence edge of Si, eV": {"HSE06": 99.14, "r²SCAN": 99.28, "PBEsol": 99.59}, "standard_deviation_of_their_initial_state_shifts_in_PBEsol_eV": 0.04, "slope_of_the_layer's_initial_state_shifts_along_z_in_PBEsol_eV_per_nm": 0.02, "part of the line that is screening by the other layers, in the continuum model, eV": 0.02}, {"line": "Si 2p", "layer": "amorphous SiO₂", "inner_atoms": 17, "of_which_a_hole_counts_in_the_mean": 3, "shift_eV": {"HSE06": 3.9, "r²SCAN": 4.02, "PBEsol": 3.65}, "Si 2p binding energy from the valence edge of Si, eV": {"HSE06": 103.04, "r²SCAN": 103.3, "PBEsol": 103.24}, "standard_deviation_of_their_initial_state_shifts_in_PBEsol_eV": 0.13, "slope_of_the_layer's_initial_state_shifts_along_z_in_PBEsol_eV_per_nm": 0.04, "part of the line that is screening by the other layers, in the continuum model, eV": -0.26}, {"line": "O 1s", "layer": "amorphous SiO₂", "inner_atoms": 34, "of_which_a_hole_counts_in_the_mean": 3, "shift_eV": "the zero", "O 1s binding energy from the valence edge of Si, eV": {"HSE06": 532.06, "r²SCAN": 532.38, "PBEsol": 532.55}, "standard_deviation_of_their_initial_state_shifts_in_PBEsol_eV": 0.11, "slope_of_the_layer's_initial_state_shifts_along_z_in_PBEsol_eV_per_nm": 0.04, "part of the line that is screening by the other layers, in the continuum model, eV": -0.22}], "the_same_atoms_in_the_clean_stack": [{"atom": "Si113", "place": "0.9 Å into the Si from interface 1", "bonds_angstrom": {"Si122": 2.337, "Si117": 2.349, "Si118": 2.366, "Si105": 2.386}, "iao_charge": -0.22, "Si 2p shift, eV": {"HSE06": -0.2, "r²SCAN": -0.2, "PBEsol": -0.2}, "parts_of_PBEsol's_shift_eV": {"initial_state": -0.37, "final_state": 0.17}}, {"atom": "Si117", "place": "1.1 Å into the Si from interface 1", "bonds_angstrom": {"O205": 1.654, "Si106": 2.314, "Si119": 2.342, "Si113": 2.349}, "iao_charge": 0.53, "Si 2p shift, eV": {"HSE06": 0.68, "r²SCAN": 0.7, "PBEsol": 0.61}, "parts_of_PBEsol's_shift_eV": {"initial_state": 0.23, "final_state": 0.38}}, {"atom": "O193", "place": "0.4 Å into the amorphous SiO₂ from interface 1", "bonds_angstrom": {"Si155": 1.612, "Si118": 1.653}, "bond_angles_degrees": [151], "iao_charge": -0.91, "O 1s shift, eV": {"HSE06": -0.86, "r²SCAN": -0.86, "PBEsol": -0.88}, "parts_of_PBEsol's_shift_eV": {"initial_state": 0.13, "final_state": -1.01}}], "with_the_defect": [{"charge": "0", "net_spin_moment_mu_B": 0, "Fermi levels at which our DFT code's HSE06 has it lowest of the charges that stayed at the defect, in eV over the valence edge of Si where that layer comes nearest, in a gap of 1.13 eV": [0.0, 1.13], "place": "0.7 Å into the Si from interface 1", "new_bonds_angstrom": {"Si113–O232": 1.65, "Si117–O232": 1.61}, "broken_bonds_angstrom": {"Si113–Si117": 3.04}, "atoms_with_a_hole": [{"atom": "O232", "which": "added", "place": "0.7 Å into the Si from interface 1", "bonds_angstrom": {"Si117": 1.606, "Si113": 1.647}, "bond_angles_degrees": [138], "iao_charge": -0.91, "O 1s shift, eV": {"HSE06": -1.52, "r²SCAN": -1.52, "PBEsol": -1.48}, "parts_of_PBEsol's_shift_eV": {"initial_state": -0.11, "final_state": -1.37}, "size_check_eV": 0.0}, {"atom": "Si113", "which": "bonded to the added O", "place": "0.8 Å into the Si from interface 1", "bonds_angstrom": {"O232": 1.647, "Si118": 2.328, "Si122": 2.333, "Si105": 2.384}, "iao_charge": 0.37, "Si 2p shift, eV": {"HSE06": 0.55, "r²SCAN": 0.57, "PBEsol": 0.49}, "parts_of_PBEsol's_shift_eV": {"initial_state": 0.04, "final_state": 0.45}, "change_eV": {"HSE06": 0.75, "r²SCAN": 0.77, "PBEsol": 0.68}, "parts_of_PBEsol's_change_eV": {"initial_state": 0.41, "final_state": 0.27}, "size_check_eV": 0.0}, {"atom": "Si117", "which": "bonded to the added O", "place": "1.1 Å into the Si from interface 1", "bonds_angstrom": {"O232": 1.606, "O205": 1.622, "Si106": 2.296, "Si119": 2.325}, "iao_charge": 1.01, "Si 2p shift, eV": {"HSE06": 1.14, "r²SCAN": 1.19, "PBEsol": 1.03}, "parts_of_PBEsol's_shift_eV": {"initial_state": 0.3, "final_state": 0.73}, "change_eV": {"HSE06": 0.46, "r²SCAN": 0.49, "PBEsol": 0.42}, "parts_of_PBEsol's_change_eV": {"initial_state": 0.07, "final_state": 0.35}, "size_check_eV": 0.0}, {"atom": "O193", "which": "3.4 Å from the defect's centre", "place": "0.4 Å into the amorphous SiO₂ from interface 1", "bonds_angstrom": {"Si155": 1.609, "Si118": 1.653}, "bond_angles_degrees": [152], "iao_charge": -0.91, "O 1s shift, eV": {"HSE06": -0.92, "r²SCAN": -0.92, "PBEsol": -0.93}, "parts_of_PBEsol's_shift_eV": {"initial_state": 0.07, "final_state": -1.0}, "change_eV": {"HSE06": -0.07, "r²SCAN": -0.06, "PBEsol": -0.05}, "parts_of_PBEsol's_change_eV": {"initial_state": -0.06, "final_state": 0.01}, "size_check_eV": 0.0}], "near_atoms_angstrom": {"O232": [0.0, 0.0, 0.0], "Si117": [-0.35, -1.5, -0.46], "Si113": [1.24, 1.07, -0.17], "O205": [-1.36, -2.03, 0.7], "Si122": [1.7, 0.86, 2.11], "H123": [0.35, 0.87, 2.69], "Si118": [-0.15, 2.94, -0.32], "Si106": [-1.61, -1.25, -2.36], "Si119": [1.42, -3.0, -0.33], "O193": [-1.05, 3.02, 1.07], "Si105": [2.6, 0.75, -2.09], "O189": [2.37, -0.56, 2.53], "Si108": [-2.88, 0.74, -2.05], "O186": [2.25, -2.81, 1.09], "Si107": [-1.5, 2.67, -2.2], "O176": [-3.54, 0.46, 1.35], "Si137": [-1.79, -3.36, 1.48]}, "PBEsol's initial-state changes of the near atoms' lines, with no hole, eV": {"Si117 2p": 0.07, "Si113 2p": 0.41, "O205 1s": -0.08, "Si122 2p": -0.13, "Si118 2p": -0.26, "Si106 2p": -0.15, "Si119 2p": 0.0, "O193 1s": -0.06, "Si105 2p": -0.09, "O189 1s": 0.04, "Si108 2p": 0.03, "O186 1s": 0.08, "Si107 2p": 0.05, "O176 1s": -0.02, "Si137 2p": -0.01}}], "agreement_of_the_functionals_on_the_changes": {"margin": 0.1, "all methods": {"on_each_atom's_sign": {"agree": 2, "disagree": 0, "too_close_to_tell": 1}, "on_each_pair's_order": {"agree": 3, "disagree": 0}}, "r²SCAN against HSE06": {"on_each_atom's_sign": {"agree": 2, "disagree": 0, "too_close_to_tell": 1}, "on_each_pair's_order": {"agree": 3, "disagree": 0}, "mean_difference": 0.02, "mean_absolute_difference_as_percent_of_the_mean_size": 4.7, "mean_absolute_difference_in_changes_between_atoms_as_percent_of_their_mean_size": 2.4}, "PBEsol against HSE06": {"on_each_atom's_sign": {"agree": 2, "disagree": 0, "too_close_to_tell": 1}, "on_each_pair's_order": {"agree": 3, "disagree": 0}, "mean_difference": -0.03, "mean_absolute_difference_as_percent_of_the_mean_size": 10.2, "mean_absolute_difference_in_changes_between_atoms_as_percent_of_their_mean_size": 11.0}}, "median minutes for one hole on 32 CPUs, with each functional starting from the last one's orbitals": {"PBEsol": 3.0, "r²SCAN": 3.8, "HSE06": 13.0}, "run_times": ["single points of the ground state in VASP, in PBEsol, then r²SCAN, then HSE06, 2 runs (231 to 232 atoms): 1,228 to 1,434 s each on 32 vCPUs (AMD EPYC).", "single points with a core hole in VASP, in PBEsol, then r²SCAN, then HSE06, 14 runs (231 to 232 atoms): 803 to 1,592 s each on 32 vCPUs (AMD EPYC, Intel Xeon)."]}